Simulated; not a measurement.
{"formula": "CaLa2ScSe4", "space_group": "P2/m", "property": "electric field gradients and quadrupole couplings", "method": {"name": "r²SCAN+rVV10", "program": "dft", "known_error": "In our tests on 74 crystals, 83 quadrupole couplings of various elements lay typically 10% from the measured ones, and within 25% four times in five, though small ones can be far off."}, "notes": ["The gradients are for atoms at rest. Vzz is the tensor's principal value of largest size. A coupling is the size of eQVzz/h, for the isotope's tabulated quadrupole moment Q (Stone, IAEA, INDC(NDS)-0833, 2021). A site's number counts its element's sites in the structure's order."], "values": {"sites": {"Ca": {"Vzz_1e21_V_per_m2": 0.31, "asymmetry": 0.49, "isotope": "43Ca", "quadrupole_coupling_size_MHz": 0.31, "highest_NQR_line_MHz": 0.065}, "La1": {"Vzz_1e21_V_per_m2": -1.48, "asymmetry": 0.19, "isotope": "139La", "quadrupole_coupling_size_MHz": 7.39, "highest_NQR_line_MHz": 1.58}, "La2": {"Vzz_1e21_V_per_m2": -2.9, "asymmetry": 0.17, "isotope": "139La", "quadrupole_coupling_size_MHz": 14.5, "highest_NQR_line_MHz": 3.09}, "Sc": {"Vzz_1e21_V_per_m2": -0.23, "asymmetry": 0.49, "Vzz_axis": "at 23° to its shortest bond (to Se)", "isotope": "45Sc", "quadrupole_coupling_size_MHz": 1.22, "highest_NQR_line_MHz": 0.256}, "Se1": {"Vzz_1e21_V_per_m2": -4.19, "asymmetry": 0.22}, "Se2": {"Vzz_1e21_V_per_m2": 4.12, "asymmetry": 0.12}}}, "structure": {"cell": {"a": 7.155, "b": 4.124, "c": 7.253, "beta": 109.06}, "sites": [["Ca", "1a", 0, 0, 0], ["La", "1f", 0, 0.5, 0.5], ["La", "1g", 0.5, 0, 0.5], ["Sc", "1e", 0.5, 0.5, 0], ["Se", "2m", 0.2671, 0, 0.7777], ["Se", "2n", 0.2516, 0.5, 0.2279]], "relaxed_in": "r²SCAN+rVV10", "starting_structure": "a calculated one from the Alexandria database"}, "ground_state": {"method": "r²SCAN+rVV10", "program": "dft", "energy_above_hull_meV_per_atom": 65, "magnetic_order": "none"}, "notes_on_the_results": {"notes": ["At Ca, La1, La2, Se1 and Se2, a coarser mesh of k-points may change the gradient by up to a quarter, or by 0.04 × 10²¹ V/m² where it is small."]}, "run_times": {"this_property": ["r²SCAN+rVV10 single point with electric field gradients, 2 runs (8 atoms): 26 s (972 k-points) and 41 s (1,920 k-points) on 16 vCPUs (AMD EPYC)."]}}